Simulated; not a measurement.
{"formula": "Gd3BiRh4O14", "space_group": "R-3m", "property": "electric field gradients and quadrupole couplings", "method": {"name": "r²SCAN", "program": "dft", "known_error": "In our tests on 74 crystals, none a known magnet or with a U, 83 quadrupole couplings lay typically 10% from the measured ones, but small ones can be far off, and in four salts with nearly degenerate d orbitals Fe's Mössbauer splittings were mostly 1.6 to 3 times too large."}, "notes": ["The gradients are for atoms at rest. Vzz is the tensor's principal value of largest size. A coupling is the size of eQVzz/h, for the isotope's tabulated quadrupole moment Q (Stone, IAEA, INDC(NDS)-0833, 2021, and for Bi arXiv:2503.19488). A site's number counts its element's sites in the structure's order. The gradients are calculated with harder PAW data than usual, which can change the gradients at elements other than Bi by about a tenth.", "Spin–orbit coupling is left out, which can move the gradients at and beside Gd and Bi. In our tests it moved some heavy elements' by next to nothing, and Bi's in Bi₂Se₃ by over half.", "The gradient at Gd is less sure than the known error says: in our tests on three metals, Gd's was 0.4 to 1.6 times the measured one.", "The gradients are those of the magnetic state, whose order, uneven filling of the orbitals or slight distortion can give a site a gradient or an asymmetry that the structure's symmetry forbids. Where it makes a site's atoms differ, the largest is given. An NQR line leaves out the hyperfine field of that order, which would split it.", "The remaining notes are on the crystal's structure and ground state.", "Without a U, r²SCAN can turn an insulating oxide or halide with moments into a metal.", "The magnetic orders were compared without spin–orbit coupling, which is strong on Rh, and can change which is lowest.", "r²SCAN can give a metal moments that are too large, or that the real one lacks, and can choose the wrong order."], "caution": "Some of these results are doubtful; see the notes after them.", "structure": {"cell": {"a": 7.193, "c": 17.79}, "sites": [["Gd", "9d", 0.5, 0, 0.5], ["Bi", "3a", 0, 0, 0], ["Rh", "3b", 0, 0, 0.5], ["Rh", "9e", 0.5, 0, 0], ["O", "6c", 0, 0, 0.1247], ["O", "18h", 0.1388, 0.8612, 0.6947], ["O", "18h", 0.1396, 0.8604, 0.4446]], "relaxed_in": "r²SCAN", "starting_structure": "a guess, made by putting other elements into another crystal's structure, and relaxing or resizing it with learned potentials"}, "values": {"sites": {"Gd": {"Vzz_1e21_V_per_m2": -22.9, "asymmetry": 0.12, "isotope": "155Gd", "quadrupole_coupling_size_MHz": 703, "highest_NQR_line_MHz": 353}, "Bi": {"Vzz_1e21_V_per_m2": -8.34, "asymmetry": 0.0, "Vzz_axis": "along c (towards a neighbouring O)", "isotope": "209Bi", "quadrupole_coupling_size_MHz": 85.1, "highest_NQR_line_MHz": 14.2}, "Rh1": {"Vzz_1e21_V_per_m2": -7.14, "asymmetry": 0.0}, "Rh2": {"Vzz_1e21_V_per_m2": 6.13, "asymmetry": 0.8}, "O1": {"Vzz_1e21_V_per_m2": 4.04, "asymmetry": 0.0, "isotope": "17O", "quadrupole_coupling_size_MHz": 2.5, "highest_NQR_line_MHz": 0.751}, "O2": {"Vzz_1e21_V_per_m2": -7.49, "asymmetry": 0.59, "isotope": "17O", "quadrupole_coupling_size_MHz": 4.64, "highest_NQR_line_MHz": 1.31}, "O3": {"Vzz_1e21_V_per_m2": 7.67, "asymmetry": 0.59, "isotope": "17O", "quadrupole_coupling_size_MHz": 4.75, "highest_NQR_line_MHz": 1.34}}}, "ground_state": {"method": "r²SCAN", "program": "dft", "energy_above_hull_meV_per_atom": 0, "magnetic_order": "ferromagnetic", "kind_of_order_is_decided_in_this_method": false}, "notes_on_the_results": {"notes": ["By Löwdin's projections, Bi's p orbital along the axis of Vzz holds 0.51 electrons, and the two across it 0.55 each on average. These counts move charge from anions to cations, so they compare only between sites with like neighbours, and to about 0.03 electron. In our tests an imbalance of under 0.2 electron followed the gradient poorly.", "At Gd, Rh1, Rh2, O1, O2 and O3, a coarser mesh of k-points may change the gradient by up to a quarter, or by 0.04 × 10²¹ V/m² where it is small.", "Where the asymmetry is near 1, Vzz's sign and axis say little.", "The remaining notes are on the crystal's structure and ground state.", "The magnetic order is undecided, since the lowest states are too close to rank with confidence."]}, "run_times": {"this_property": ["r²SCAN single point with electric field gradients, 4 runs (22 atoms, spin-polarised, 800 eV cutoff): from 2.2 min (7×7×7 k-mesh) to 4.5 min (9×9×9 k-mesh) on 16 vCPUs (Intel Xeon), summing to 13 min.", "r²SCAN single point (22 atoms, 7×7×7 k-mesh, spin-polarised): 1.7 min on 16 vCPUs (Intel Xeon).", "Together these used 4.0 vCPU-hours."]}}